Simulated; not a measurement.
{"formula": "Pd2Pt", "space_group": "P-3m1", "property": "band gap", "method": {"name": "HSE06, without phonons or spin–orbit coupling", "program": "dft", "known_error": "In our tests HSE06 closed several narrow gaps, of up to 0.3 eV, and an optical one of 0.75 eV. A zero can also be false where the real crystal has a lower symmetry."}, "caution": "The crystal's structure or ground state is in some doubt; see the notes after the results.", "structure": {"cell": {"a": 2.765, "c": 6.821}, "sites": [["Pd", "2d", "1/3", "2/3", 0.335], ["Pt", "1a", 0, 0, 0]], "relaxed_in": "r²SCAN", "starting_structure": "a calculated one from the Alexandria database"}, "values": {"band_gap_eV": 0.0}, "ground_state": {"method": "r²SCAN", "program": "dft", "energy_above_hull_meV_per_atom": 9, "band_gap_eV": 0.0, "band_gap_with_spin_orbit_eV": 0.0, "magnetic_order": "ferromagnetic"}, "notes_on_the_results": {"notes": ["Neither spin has a gap at the Fermi level in HSE06.", "The remaining notes are on the crystal's structure and ground state.", "DFT often gives a metal weak moments that the real one lacks, so this one's may not be real.", "Spin–orbit coupling takes the ground state's largest spin moment from 0.41 to 0.25 μB."]}, "run_times": {"this_property": ["HSE06 single point with band energies (3 atoms, 400 k-points, bands at 9 k-points, spin-polarised): 27 s on 16 vCPUs (AMD EPYC).", "HSE06 single point (3 atoms, 400 k-points, spin-polarised): 14 s on 16 vCPUs (AMD EPYC).", "Together these used 11 vCPU-minutes."]}}